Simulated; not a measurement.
{"formula": "CrHfSe4", "space_group": "P2/m", "property": "Bader charges", "method": {"name": "r²SCAN+rVV10, with Bader's analysis of the density", "program": "our DFT code", "known_error": "In our tests on over 100 crystals, our DFT code's and VASP's mean charges of an element differed by 0.01 e in the median, and by about 0.3 e at most, in perchlorates, where our DFT code's match a calculation with all the electrons."}, "notes": ["Sites are numbered by element in the order of the structure's list, and are given only where an element's atoms differ by 0.05 e or more.", "A Bader charge is not an oxidation state: in a salt it's usually smaller, and in an alloy it also counts how the atoms share the space.", "Our own script averages the atoms' charges, and gives any maximum of the density on a bond between two like atoms of a non-metal or metalloid to those atoms.", "Electrons between the atoms, as in an electride, count as an atom's unless the density has a maximum there.", "The values leave out spin–orbit coupling.", "The remaining notes are on the crystal's structure and ground state.", "Without a U, r²SCAN+rVV10 can turn an insulating sulfide or selenide with moments into a metal, as r²SCAN did GaV₄S₈ in our tests, though most such metals had no gap in HSE06 either.", "r²SCAN+rVV10 can give a metal moments that are too large, or that the real one lacks, and can choose the wrong order."], "structure": {"cell": {"a": 6.199, "b": 3.66, "c": 5.985, "beta": 90.05}, "sites": [["Cr", "1a", 0, 0, 0], ["Hf", "1e", 0.5, 0.5, 0], ["Se", "2m", 0.3242, 0, 0.2618], ["Se", "2n", 0.1493, 0.5, 0.7528]], "relaxed_in": "r²SCAN+rVV10", "starting_structure": "a calculated one from the Alexandria database"}, "values": {"mean_charges_e": {"Cr": 1.23, "Hf": 2.03, "Se": -0.81}, "charges_of_unlike_sites_e": {"Se1": -0.87, "Se2": -0.76}, "mean_basin_volumes_Å3": {"Cr": 10.5, "Hf": 12.9, "Se": 28.1}}, "ground_state": {"method": "r²SCAN+rVV10", "program": "our DFT code", "energy_above_hull_meV_per_atom": 60, "magnetic_order": "ferromagnetic"}, "run_times": {"this_property": ["Our DFT code, r²SCAN+rVV10 single point with Bader charges (6 atoms, 720 k-points, spin-polarised): 55 s on 16 vCPUs (AMD EPYC)."]}}